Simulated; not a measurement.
{"formula": "Ir2PdGa3", "space_group": "P4/mmm", "property": "orbital make-up of the electronic states", "method": {"name": "r²SCAN, with Löwdin's projections of the states", "program": "our DFT code", "known_error": "In our tests on 61 crystals, our DFT code and VASP agreed within 0.05 eV on a centre and 1 point on a share nine times in ten, but another choice of orbitals often changes a share by 10 to 60% of itself, and typically moves a centre by 0.1 eV, or by 0.3 for an early metal's d and 0.7 for a metal's p."}, "notes": ["Our DFT code projects the states on free atoms' orbitals, made orthogonal by Löwdin's method, and our own script averages over energy, so counts and shares are approximate.", "A shell's centre is the mean energy of the middle 80% of its filled states, over all its element's atoms, and its marks are the means around their 10% and 90% points. Its count includes its share of the bonds, so a formally empty shell has one too.", "Energies are from the Fermi level, and states are counted down to −12 eV, or −17 for Ga 4s and Ga 4p. A shell may have gaps between its marks, so its centre is a mean and needn't be a level. Weight in a distant band can pull a mark far out, and the centre too.", "Densities of states are of both spins, and are converged to about 5%, except beside narrow peaks and in dips. Those at the Fermi level are averaged over about 0.1 eV, so beside a steep edge they take in its tail.", "The rest of the states lies in shells that aren't named, such as most elements' outer s, or in no orbital, as between the atoms. Most metals' empty p shells aren't projected on, so their neighbours' counts and shares take in part of that weight.", "These states are calculated without spin–orbit coupling, which would split Ir 5d."], "values": {"filled_shells": {"Ir 5d": {"electrons_per_atom": 8.1, "centre_eV": -3.31, "lower_mark_eV": -6.3, "upper_mark_eV": -1.4}, "Pd 4d": {"electrons_per_atom": 9.3, "centre_eV": -3.79, "lower_mark_eV": -5.8, "upper_mark_eV": -2.1}, "Ga 4s": {"electrons_per_atom": 1.0, "centre_eV": -8.24, "lower_mark_eV": -10.8, "upper_mark_eV": -3.6}, "Ga 4p": {"electrons_per_atom": 2.1, "centre_eV": -5.07, "lower_mark_eV": -9.3, "upper_mark_eV": -1.5}}, "states_at_the_fermi_level_per_eV_per_atom": 0.21, "mean_states_per_eV_per_atom_in_ranges_from_the_fermi_level": {"−1.5 to 0 eV": 0.39, "−0.3 to 0 eV": 0.22, "0 to 0.3 eV": 0.23, "0 to 1.5 eV": 0.36}, "shares_at_the_fermi_level_percent": {"Ir 5d": 32, "Ga 4p": 28, "Ga 4s": 18, "Pd 4d": 12, "the rest": 10}, "states_at_the_fermi_level_per_eV_per_atom_of_its_element": {"Ir 5d": 0.2, "Pd 4d": 0.15, "Ga 4s": 0.077, "Ga 4p": 0.12}}, "structure": {"cell": {"a": 2.914, "c": 9.978}, "sites": [["Ir", "2g", 0, 0, 0.3354], ["Pd", "1a", 0, 0, 0], ["Ga", "1d", 0.5, 0.5, 0.5], ["Ga", "2h", 0.5, 0.5, 0.1741]], "relaxed_in": "r²SCAN", "starting_structure": "a calculated one from the Alexandria database"}, "ground_state": {"method": "r²SCAN", "program": "our DFT code", "energy_above_hull_meV_per_atom": 31, "magnetic_order": "none"}, "notes_on_the_results": {"notes": ["Within 1.5 eV of the Fermi level the density of states, per eV and atom and averaged over about 0.1 eV, is highest (0.77) at the lower end of that range. Within 1.5 eV of the Fermi level it is lowest (0.19) at +0.45 eV."]}, "run_times": {"this_property": ["Our DFT code, r²SCAN single point with density of states (6 atoms, 576 k-points, 3,388-point k-mesh for the density of states): 35 s on 4 vCPUs (AMD EPYC)."]}}